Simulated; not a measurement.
{"formula": "Ti2ON2", "space_group": "P1", "property": "orbital make-up of the electronic states", "method": {"name": "r²SCAN, with Löwdin's projections of the states", "program": "our DFT code", "known_error": "In our tests on 61 crystals, our DFT code and VASP agreed within 0.05 eV on a centre and 1 point on a share nine times in ten, but another choice of orbitals often changes a share by 10 to 60% of itself, and typically moves a centre by 0.1 eV, or by 0.3 for an early metal's d and 0.7 for a metal's p."}, "notes": ["Our DFT code projects the states on free atoms' orbitals, made orthogonal by Löwdin's method, and our own script averages over energy, so counts and shares are approximate.", "A shell's centre is the mean energy of the middle 80% of its filled states, over all its element's atoms, and its marks are the means around their 10% and 90% points. Its count includes its share of the bonds, so a formally empty shell has one too.", "What a shell has below the lowest energy that is counted, as in the 2s bands of N, O and F, is left out, so its count can be short.", "Energies are from the valence-band top, and states are counted down to −12 eV. A shell may have gaps between its marks, so its centre is a mean and needn't be a level. Weight in a distant band can pull a mark far out, and the centre too.", "The shares of the highest filled and the lowest empty state are means over any states that are degenerate with them. Those within 0.3 eV can differ, since a flatter band nearby can outweigh that state.", "The rest of the states lies in shells that aren't named, such as most elements' outer s, or in no orbital, as between the atoms. Most metals' empty p shells aren't projected on, so their neighbours' counts and shares take in part of that weight.", "The remaining notes are on the crystal's structure and ground state.", "The gap in r²SCAN is typically 20 to 30% too narrow, by our tests."], "caution": "The crystal's structure or ground state is in some doubt; see the notes after the results.", "values": {"filled_shells": {"Ti 3d": {"electrons_per_atom": 2.1, "centre_eV": -3.3, "lower_mark_eV": -5.2, "upper_mark_eV": -1.2}, "O 2p": {"electrons_per_atom": 4.9, "centre_eV": -4.09, "lower_mark_eV": -5.5, "upper_mark_eV": -1.6}, "N 2p": {"electrons_per_atom": 4.1, "centre_eV": -2.56, "lower_mark_eV": -4.7, "upper_mark_eV": -0.8}}, "shares_within_0.3_eV_of_the_valence_band_top_percent": {"N 2p": 72, "Ti 3d": 17, "O 2p": 8, "the rest": 3}, "shares_within_0.3_eV_of_the_conduction_band_bottom_percent": {"Ti 3d": 92, "N 2p": 5, "O 2p": 2, "the rest": 1}, "shares_of_the_highest_filled_state_percent": {"N 2p": 72, "Ti 3d": 14, "O 2p": 12, "the rest": 2}, "shares_of_the_lowest_empty_state_percent": {"Ti 3d": 92, "N 2p": 5, "O 2p": 2, "the rest": 1}}, "structure": {"cell": {"a": 8.143, "b": 8.167, "c": 8.166, "alpha": 109.46, "beta": 109.45, "gamma": 109.35}, "sites": [["Ti", "1a", 0, 0, 0], ["Ti", "1a", 0.001, 0.4998, 0.4961], ["Ti", "1a", 0.048, 0.7117, 0.2386], ["Ti", "1a", 0.2145, 0.1704, 0.4411], ["Ti", "1a", 0.247, 0.4671, 0.2064], ["Ti", "1a", 0.2653, 0.9624, 0.6966], ["Ti", "1a", 0.2925, 0.755, 0.9482], ["Ti", "1a", 0.4672, 0.213, 0.1641], ["Ti", "1a", 0.4951, 0.9155, 0.3978], ["Ti", "1a", 0.518, 0.4263, 0.908], ["Ti", "1a", 0.5379, 0.7128, 0.7372], ["Ti", "1a", 0.703, 0.6738, 0.4447], ["Ti", "1a", 0.7501, 0.4589, 0.693], ["Ti", "1a", 0.7615, 0.9735, 0.2088], ["Ti", "1a", 0.7942, 0.2571, 0.9586], ["Ti", "1a", 0.9645, 0.2121, 0.6533], ["O", "1a", 0.0272, 0.2319, 0.9224], ["O", "1a", 0.1963, 0.9477, 0.919], ["O", "1a", 0.2053, 0.1918, 0.707], ["O", "1a", 0.492, 0.4788, 0.1592], ["O", "1a", 0.5131, 0.6846, 0.974], ["O", "1a", 0.7064, 0.1903, 0.6588], ["O", "1a", 0.8062, 0.7369, 0.7381], ["O", "1a", 0.9804, 0.7376, 0.4674], ["N", "1a", 0.0168, 0.4505, 0.2372], ["N", "1a", 0.0266, 0.5005, 0.7491], ["N", "1a", 0.2423, 0.6868, 0.1499], ["N", "1a", 0.2613, 0.2333, 0.2421], ["N", "1a", 0.2954, 0.7329, 0.6941], ["N", "1a", 0.3052, 0.9738, 0.4783], ["N", "1a", 0.4782, 0.6904, 0.4713], ["N", "1a", 0.4784, 0.4249, 0.6537], ["N", "1a", 0.5236, 0.1883, 0.9326], ["N", "1a", 0.5229, 0.0093, 0.2044], ["N", "1a", 0.7117, 0.4166, 0.4244], ["N", "1a", 0.7441, 0.9988, 0.9598], ["N", "1a", 0.7644, 0.9231, 0.436], ["N", "1a", 0.7902, 0.5117, 0.9731], ["N", "1a", 0.977, 0.9102, 0.1852], ["N", "1a", 0.987, 0.2363, 0.4241]], "relaxed_in": "r²SCAN", "starting_structure": "a calculated one from the Materials Project"}, "ground_state": {"method": "r²SCAN", "program": "our DFT code", "energy_above_hull_meV_per_atom": 65, "magnetic_order": "none"}, "notes_on_the_results": {"notes": ["The remaining notes are on the crystal's structure and ground state.", "Another structure of this formula, one from the Materials Project in space group P1 too but with its atoms arranged differently, lies 6 meV per atom below the crystal."]}, "run_times": {"this_property": ["Our DFT code, r²SCAN single point with density of states (40 atoms, 4×4×4 k-mesh, 9×9×9 k-mesh for the density of states): 21 min on 16 vCPUs (Intel Xeon)."]}}